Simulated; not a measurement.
{"formula": "CsSm(CO3)2", "space_group": "C2/c", "property": "point defect", "of": {"defect": "interstitial H"}, "method": {"name": "HSE06 supercell at one k-point, with the atoms held where r²SCAN left them after a search in PBEsol, and corrected for its size", "program": "VASP 6.6.1, with our DFT code for the band gap and the permittivities, and pydefect 0.10.1 for the correction", "known_error": "Hydrogen's levels were 0.09 eV from measured ones on average in eight semiconductors, though in wide gaps it came out deep where a shallow state is also seen."}, "notes": ["Charges from +1 to −1 were calculated, in a supercell of 80 atoms whose images lie 9.5 Å apart. There, at one mean-value k-point, away from Γ, VASP relaxed ten defect structures with PBEsol, and then, with r²SCAN, the best at each charge that the defect held. A relaxation stops, often at its first step in the second functional, once it is predicted to gain under 4 meV more in the first or 8 meV in the second, and that gain is counted. One that runs out of steps may have up to 50 meV left. The size correction (after Kumagai and Oba) uses a static permittivity of 7.7 to 8.0 by axis.", "Only its likeliest places were calculated, so a lower one may have been missed. Only the nearest neighbours are listed, so longer bonds may be left out.", "The remaining notes are on the crystal's structure and ground state.", "Sm is calculated as trivalent, with its 4f electrons held in the core, so their moment and levels are left out. Its PAW file is pslibrary's, regenerated with an added f projector that was set by agreement with VASP.", "Sm's empty 4f level may really lie below the conduction band, and narrow the gap.", "The gap in r²SCAN is usually too narrow, unless a real 4f level lies inside it."], "caution": "Some of these results are doubtful; see the notes after them.", "structure": {"cell": {"a": 9.132, "b": 9.396, "c": 7.411, "beta": 111.13}, "sites": [["Cs", "4e", 0, 0.1, 0.25], ["Sm", "4e", 0, 0.5951, 0.25], ["C", "8f", 0.2207, 0.3739, 0.2401], ["O", "8f", 0.0855, 0.3811, 0.0971], ["O", "8f", 0.1779, 0.2202, 0.753], ["O", "8f", 0.2438, 0.4671, 0.3742]], "relaxed_in": "r²SCAN", "starting_structure": "a calculated one from the Alexandria database"}, "values": {"host_band_gap_eV": 6.05, "stable_charges": [1, -1], "transition_levels": [{"charges": "+1/-1", "above_valence_band_eV": 3.79, "below_conduction_band_eV": 2.25}]}, "ground_state": {"method": "r²SCAN", "program": "our DFT code", "energy_above_hull_meV_per_atom": 13, "magnetic_order_without_4f_moments": "none"}, "notes_on_the_results": {"notes": ["VASP then ran HSE06 on four of the defect's structures and on the perfect cell, with the atoms held. Those are the states that were stable in r²SCAN or might become so, and the hybrid hasn't tested any other charge. The valence-band top is the perfect cell's highest level, moved by r²SCAN's step from its k-point to the true top, and the gap of 6.0 eV is HSE06's by our DFT code. The 4f electrons of Sm are held in the core, so any band edge, level or trapping that they would bring is left out.", "As the Fermi level rises through the gap, the defect's charge goes from +1 to −1. (+1/−1) lies 3.79 eV above the valence-band top and 2.25 eV below the conduction-band bottom. It takes more than one electron at once (negative U), and there the charge 0 lies 1.38 eV higher.", "Counting from the valence-band top, the study from r²SCAN's energies, in the same gap, has (+1/−1) at 3.67 eV.", "At a charge of +1, it has 1 O at 1.06 Å, and one O atom has moved 0.9 Å towards it. At a charge of −1, it has 1 C at 1.11 Å.", "HSE06 often makes so wide a gap too narrow, by a few tenths of an eV or, in the widest, by over 2 eV, so levels may lie further from one edge or both than is given, and one just inside the true gap may be missed.", "The remaining notes are on the crystal's structure and ground state.", "The crystal lies 13 meV per atom above another structure of this formula, one built by analogy with a form of CsPrC₂O₆, in space group P-1."]}, "run_times": {"this_property": ["Our DFT code, r²SCAN single point (20 atoms, 36 k-points): 16 s on 4 vCPUs (Intel Xeon).", "Our DFT code, HSE06 single point with band energies (20 atoms, 18 k-points, bands at 1 k-point): 37 s on 16 vCPUs (AMD EPYC).", "Our DFT code, r²SCAN single point with band energies (20 atoms, 63 k-points, bands at 4 k-points): 33 s on 4 vCPUs (Intel Xeon).", "Our DFT code, r²SCAN DFPT Γ-point phonons, permittivity and Born charges with their ground state (20 atoms, 36 k-points): 3.6 min on 16 vCPUs (AMD EPYC).", "pydefect, finite-size charge corrections, 20 runs: 2 to 4 s each on 4 vCPUs, summing to 50 s.", "Its runs, timed or not, include those on the perfect crystal, and the semilocal search for the defect's structures."]}}